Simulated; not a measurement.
{"material": "HfO2 with Tb on 12.5% of the cation sites and compensating vacancies on 3.12% of the O sites, stress-free", "series": ["HfO2 with 4 X on cation sites and 2 anion vacancies, in a cell of 32 formula units, stress-free: the element X changes", "Fluorite oxides with 4 Tb on cation sites and 2 anion vacancies, in a cell of 32 formula units, stress-free: the host changes", "HfO2 with 2n Tb on cation sites and n anion vacancies, in a cell of 32 formula units, stress-free: the number n changes"], "method": "Plane-wave PAW DFT in our DFT code, with static nuclei, in a neutral periodic cell of 32 formula units, Hf28Tb4O62. Structures were searched with the learned potential PET-MAD, which also proposed the steps, and relaxed on r²SCAN+rVV10's forces at the k-point (¼, ¼, ¼). Values in r²SCAN, PBEsol and LDA are each relaxed again in that functional, on its own lattice, and HSE06's are single points on the r²SCAN+rVV10 structures. Energies, gaps and charges are taken on four k-points that include Γ, after a search for lower electronic states, which also tries spin in the main method, and in the others if the gap is narrow. A gap is between the last filled and the first empty level there, a defect's included. The smooth cutoff is centred at 570 eV, or 510 eV in HSE06. The cell's edges are free and its angles held, but for the monoclinic phase's own. The polar phase's long axis is a, its polar and spacer layers alternate along b, and its polar axis is c. Space groups are those of the pure oxides. Each phase was tested for a plateau by relaxing its atoms further, towards 0.001 eV/Å, and then its cell if they moved, and any fall of over 0.5 meV per formula unit was kept. The cations are in one fixed quasi-random arrangement. The 4f shell of Tb is held in the core. Coordinations are Hoppe's effective ones, with their weighted bond lengths. PET-MAD tried each compensating vacancy or guest anion on each site in turn, separately in each stress-free phase. With several such vacancies that reaches only a few of their arrangements, so a phase's lowest one may lie several to tens of meV per formula unit under the one that is given. The search for the tetragonal phase leans against forms in which Hf and Zr lose their eighth bond, and of two searches for a sevenfold phase, one that keeps it whole is preferred to one that half collapses. Two cells' levels are lined up by the mean electrostatic potential at their O atoms. There is no vibrational, surface or interface energy.", "known_errors": ["The checks against measurements give mean differences, for r²SCAN+rVV10 unless another method is named. Our marks were set beforehand. A value's is in brackets, and changes between compositions or stresses have to be within 50% of their size, with 80% going the right way.", "The polar phase's lattice constants, against measured ones of HfO2 with Ce, Y or Zr and of ZrO2: 0.6% off on 16 values (mark 1%). This met our marks.", "The HSE06 gap, against a film of Hf0.5Zr0.5O2: 6% too high on 1 value (mark 10%). This met our marks.", "The tetragonal phase's energy over the monoclinic's at 0 K, against the heats of that change in hot HfO2 and ZrO2: 28% too high on 2 values (mark 30%); the change is 98% off. This missed our marks.", "Whether the dopants with which one lab found a high remanent polarisation (Y, La, Sr, Ba, Nd, Sm and Er) favour polar over monoclinic HfO2, at 6.25%, more than those with a low one (Al, Ga, In, Mg, Co and Ni): 42 of 42 pairs go the right way. This met our marks. The order within either group wasn't tested.", "Which way HfO2's phases move with more Y, Sr, Ba, Mg or Ce, against experiment: 5 of 6 go the right way. This met our marks. The wrong one is Mg's.", "Other dopants weren't checked, nor the effects of vacancies or strain.", "VASP's r²SCAN+rVV10 differs by 6% on 23 energies (of 36 meV per formula unit on average).", "In undoped crystals, on 33 energies (of 47 meV per formula unit on average), the differences from the RPA are 6% for r²SCAN+rVV10, 33% for r²SCAN, 13% for PBEsol, 35% for LDA and 50% for HSE06.", "A doped cell's stress-free phases are searched twice, the second time harder. So a lower form may remain.", "Another quasi-random arrangement of the dopants changed 84 energies between phases by 24% on average, and 28 meV per formula unit at most."], "doubts": ["Some of these results are doubtful; see the notes after them."], "energy_over_the_polar_phase_meV_per_formula_unit": {"monoclinic (P2₁/c)": {"r²SCAN+rVV10": -17.6, "r²SCAN": -32.9, "PBEsol": -31.6, "LDA": -19.4, "HSE06": -40.8, "methods_agree_on_the_sign": "yes"}, "antipolar orthorhombic (Pbca)": {"r²SCAN+rVV10": -4.3, "r²SCAN": -2.3, "PBEsol": -2.4, "LDA": -2.5, "HSE06": -0.7, "methods_agree_on_the_sign": "too close to tell"}, "tetragonal (P4₂/nmc)": {"r²SCAN+rVV10": -13.0, "r²SCAN": -8.7, "PBEsol": -11.7, "LDA": -23.9, "HSE06": -11.3, "methods_agree_on_the_sign": "yes"}}, "lowest_of_these": {"r²SCAN+rVV10": "monoclinic", "r²SCAN": "monoclinic", "PBEsol": "monoclinic", "LDA": "tetragonal", "HSE06": "monoclinic"}, "r²SCAN+rVV10_over_the_polar_phase_in_two_other_quasi_random_arrangements_searched_once_meV_per_formula_unit": [{"monoclinic": -12.3, "antipolar": -27.0, "tetragonal": -25.9}, {"monoclinic": -20.8, "antipolar": -10.8, "tetragonal": -38.6}], "changes": {"from": "HfO2, stress-free", "the monoclinic (P2₁/c) phase's energy over the polar phase's, in meV per formula unit": {"r²SCAN+rVV10": 26.6, "r²SCAN": 28.8, "PBEsol": 29.2, "LDA": 30.2, "HSE06": 28.5, "methods_agree_on_the_sign": "yes"}, "the antipolar orthorhombic (Pbca) phase's energy over the polar phase's, in meV per formula unit": {"r²SCAN+rVV10": 15.5, "r²SCAN": 13.7, "PBEsol": 14.3, "LDA": 16.1, "HSE06": 12.7, "methods_agree_on_the_sign": "yes"}, "the tetragonal (P4₂/nmc) phase's energy over the polar phase's, in meV per formula unit": {"r²SCAN+rVV10": -94.3, "r²SCAN": -91.4, "PBEsol": -87.0, "LDA": -92.2, "HSE06": -88.5, "methods_agree_on_the_sign": "yes"}, "the polar phase's gap, in eV": {"r²SCAN+rVV10": -0.73, "r²SCAN": -0.68, "PBEsol": -0.57, "LDA": -0.57, "HSE06": -0.75, "methods_agree_on_the_sign": "yes"}, "the polar phase's last filled and first empty levels, in eV": {"HSE06": [0.02, -0.74]}}, "phases": {"polar orthorhombic (Pca2₁)": {"search": "PET-MAD relaxed 171 starts, of which 164 kept this phase, and r²SCAN+rVV10 refined 18.", "r²SCAN+rVV10": {"a_b_c_A": [5.251, 5.062, 5.114], "volume_per_cation_site_A3": 33.99, "by_element": {"Tb": {"coordination": 6.8, "bond_A": 2.306, "bader_charge_e": 2.2}, "Hf": {"coordination": 6.5, "bond_A": 2.125, "bader_charge_e": 2.72}, "O": {"coordination": 3.3, "bond_A": 2.138, "bader_charge_e": -1.37}}, "mean_anion_shifts_from_fluorite_A": {"tetragonal_along_a": 0.31, "polar_along_c": 0.243, "antipolar_along_c": 0.241}, "rms_shift_from_the_pure_phase_A": 0.19}, "r²SCAN": {"a_b_c_A": [5.27, 5.074, 5.13]}, "PBEsol": {"a_b_c_A": [5.247, 5.06, 5.111]}, "LDA": {"a_b_c_A": [5.194, 5.021, 5.067]}, "gap_eV": {"r²SCAN+rVV10": 4.25, "r²SCAN": 4.3, "PBEsol": 3.81, "LDA": 3.8, "HSE06": 5.39}, "lowest_sites_found": [{"what": "anion vacancy", "bonded_sites": ["Hf", "Hf", "Tb"], "nearest_dopant_A": 2.0, "nearest_vacancy_A": 5.8}, {"what": "anion vacancy", "bonded_sites": ["Hf", "Hf", "Hf"], "nearest_dopant_A": 3.5, "nearest_vacancy_A": 5.8}]}, "monoclinic (P2₁/c)": {"search": "PET-MAD relaxed 171 starts, of which 170 kept this phase, and r²SCAN+rVV10 refined 18.", "r²SCAN+rVV10": {"a_b_c_A": [5.3, 5.145, 5.206], "angles_deg": [90.0, 90.0, 98.9], "volume_per_cation_site_A3": 35.06, "by_element": {"Tb": {"coordination": 6.6, "bond_A": 2.295, "bader_charge_e": 2.2}, "Hf": {"coordination": 6.5, "bond_A": 2.121, "bader_charge_e": 2.71}, "O": {"coordination": 3.4, "bond_A": 2.134, "bader_charge_e": -1.37}}}, "r²SCAN": {"a_b_c_A": [5.327, 5.165, 5.211], "angles_deg": [90.0, 90.0, 99.1]}, "PBEsol": {"a_b_c_A": [5.305, 5.15, 5.201], "angles_deg": [90.0, 90.0, 99.2]}, "LDA": {"a_b_c_A": [5.251, 5.103, 5.162], "angles_deg": [90.0, 90.0, 99.2]}, "gap_eV": {"r²SCAN+rVV10": 4.2, "r²SCAN": 4.25, "PBEsol": 3.71, "LDA": 3.68, "HSE06": 5.31}, "last_filled_and_first_empty_levels'_shifts_from_the_polar_phase_eV": {"HSE06": [-0.01, -0.09]}, "lowest_sites_found": [{"what": "anion vacancy", "bonded_sites": ["Hf", "Hf", "Tb"], "nearest_dopant_A": 2.1, "nearest_vacancy_A": 5.5}, {"what": "anion vacancy", "bonded_sites": ["Hf", "Hf", "Hf"], "nearest_dopant_A": 3.6, "nearest_vacancy_A": 5.5}]}, "antipolar orthorhombic (Pbca)": {"search": "PET-MAD relaxed 179 starts, of which 179 kept this phase, and r²SCAN+rVV10 refined 18.", "r²SCAN+rVV10": {"a_b_c_A": [5.25, 5.046, 5.114], "volume_per_cation_site_A3": 33.87, "by_element": {"Tb": {"coordination": 6.7, "bond_A": 2.303, "bader_charge_e": 2.2}, "Hf": {"coordination": 6.6, "bond_A": 2.126, "bader_charge_e": 2.72}, "O": {"coordination": 3.4, "bond_A": 2.138, "bader_charge_e": -1.37}}}, "r²SCAN": {"a_b_c_A": [5.262, 5.061, 5.129]}, "PBEsol": {"a_b_c_A": [5.246, 5.045, 5.111]}, "LDA": {"a_b_c_A": [5.2, 5.003, 5.067]}, "gap_eV": {"r²SCAN+rVV10": 4.29, "r²SCAN": 4.36, "PBEsol": 3.84, "LDA": 3.81, "HSE06": 5.42}, "last_filled_and_first_empty_levels'_shifts_from_the_polar_phase_eV": {"HSE06": [-0.06, -0.03]}, "lowest_sites_found": [{"what": "anion vacancy", "bonded_sites": ["Hf", "Hf", "Tb"], "nearest_dopant_A": 2.0, "nearest_vacancy_A": 5.2}, {"what": "anion vacancy", "bonded_sites": ["Hf", "Hf", "Hf"], "nearest_dopant_A": 3.5, "nearest_vacancy_A": 5.2}]}, "tetragonal (P4₂/nmc)": {"search": "PET-MAD relaxed 171 starts, of which 170 kept this phase, and r²SCAN+rVV10 refined 18.", "r²SCAN+rVV10": {"a_b_c_A": [5.11, 5.113, 5.133], "volume_per_cation_site_A3": 33.53, "by_element": {"Tb": {"coordination": 7.8, "bond_A": 2.353, "bader_charge_e": 2.22}, "Hf": {"coordination": 6.6, "bond_A": 2.134, "bader_charge_e": 2.73}, "O": {"coordination": 3.4, "bond_A": 2.154, "bader_charge_e": -1.38}}, "rms_shift_from_the_pure_phase_A": 0.26, "share_of_Hf_and_Zr_with_eight_bonds_of_those_that_vacancies_allow": 0.67}, "r²SCAN": {"a_b_c_A": [5.129, 5.13, 5.149]}, "PBEsol": {"a_b_c_A": [5.106, 5.108, 5.127]}, "LDA": {"a_b_c_A": [5.06, 5.061, 5.078]}, "gap_eV": {"r²SCAN+rVV10": 4.81, "r²SCAN": 4.77, "PBEsol": 4.26, "LDA": 4.27, "HSE06": 5.98}, "last_filled_and_first_empty_levels'_shifts_from_the_polar_phase_eV": {"HSE06": [0.03, 0.62]}, "lowest_sites_found": [{"what": "anion vacancy", "bonded_sites": ["Hf", "Hf", "Hf", "Hf"], "nearest_dopant_A": 4.2, "nearest_vacancy_A": 6.3}, {"what": "anion vacancy", "bonded_sites": ["Hf", "Hf", "Hf", "Hf"], "nearest_dopant_A": 4.2, "nearest_vacancy_A": 6.3}]}, "non-polar orthorhombic (Pbcn)": {"search": "PET-MAD relaxed 395 starts, of which 142 kept this phase, and r²SCAN+rVV10 refined 18.", "not_found": "In r²SCAN+rVV10 it relaxed to a structure nearer to the tetragonal phase. It ended 0.34 Å rms from the pure tetragonal phase, with 4 atoms over 0.7 Å from its sites, and 18% of the way to the polar phase. That end lies at +20.3 meV per formula unit from the polar phase."}}, "r²SCAN+rVV10_structure_of_the_polar_phase": {"cell_A": [[10.503, 0.0, 0.0], [0.0, 10.124, 0.0], [0.0, 0.0, 10.229]], "fractional_positions": {"Tb": "0.0145 0.0029 0.9994; 0.2378 0.5162 0.2686; 0.5007 0.5109 0.5001; 0.4866 0.7458 0.7518", "Hf": "0.0164 0.0097 0.4939; 0.9843 0.2436 0.2462; 0.9814 0.2424 0.7512; 0.0195 0.5071 0.0025; 0.0082 0.5057 0.5062; 0.9824 0.7413 0.2488; 0.9796 0.7381 0.7492; 0.2353 0.0104 0.2504; 0.2360 0.0080 0.7393; 0.2601 0.2291 0.9815; 0.2645 0.2430 0.4996; 0.2312 0.5087 0.7519; 0.2658 0.7394 0.0010; 0.2400 0.7472 0.5161; 0.5196 0.0076 0.0010; 0.5234 0.0237 0.5169; 0.5034 0.2336 0.2540; 0.4880 0.2473 0.7576; 0.5177 0.5061 0.9933; 0.4911 0.7387 0.2320; 0.7392 0.0045 0.2503; 0.7390 0.0090 0.7517; 0.7679 0.2429 0.0015; 0.7714 0.2450 0.4971; 0.7309 0.5083 0.2491; 0.7336 0.5094 0.7473; 0.7688 0.7347 0.9939; 0.7617 0.7399 0.4962", "O": "0.1439 0.1505 0.1242; 0.1198 0.1513 0.3721; 0.1344 0.1412 0.6183; 0.1250 0.1461 0.8615; 0.0759 0.4037 0.1771; 0.1762 0.4145 0.4574; 0.0630 0.4095 0.6892; 0.1864 0.4057 0.9355; 0.1283 0.6544 0.1253; 0.1034 0.6466 0.3847; 0.1210 0.6404 0.6318; 0.1155 0.6388 0.8766; 0.0715 0.9096 0.1922; 0.1837 0.9145 0.4221; 0.0786 0.8962 0.6609; 0.1913 0.8946 0.9022; 0.3865 0.1368 0.1254; 0.3780 0.0926 0.3793; 0.3887 0.1272 0.6253; 0.3691 0.0958 0.8717; 0.3920 0.3535 0.3691; 0.3218 0.3485 0.6719; 0.4272 0.3375 0.9318; 0.3894 0.6026 0.1261; 0.3677 0.6760 0.3821; 0.3567 0.6145 0.6291; 0.3634 0.6001 0.8823; 0.3230 0.8507 0.1760; 0.3403 0.8761 0.6305; 0.4355 0.8386 0.9486; 0.6415 0.1385 0.1268; 0.6234 0.1425 0.3794; 0.6374 0.1536 0.6245; 0.6161 0.1436 0.8773; 0.5615 0.4023 0.1681; 0.6740 0.3961 0.4141; 0.5675 0.4114 0.6901; 0.6823 0.4036 0.9260; 0.6337 0.6400 0.1198; 0.6161 0.6486 0.3636; 0.6379 0.6429 0.6198; 0.6265 0.6373 0.8770; 0.5677 0.9145 0.1809; 0.6595 0.9006 0.4264; 0.5755 0.9273 0.6802; 0.6823 0.9074 0.9279; 0.8812 0.1112 0.1321; 0.8673 0.1043 0.3772; 0.8878 0.1044 0.6249; 0.8617 0.1144 0.8722; 0.8190 0.3455 0.1771; 0.9323 0.3411 0.4239; 0.8199 0.3440 0.6709; 0.9365 0.3376 0.9319; 0.8829 0.6048 0.1239; 0.8603 0.6034 0.3746; 0.8787 0.6076 0.6245; 0.8697 0.5955 0.8731; 0.8185 0.8415 0.1714; 0.9232 0.8458 0.4233; 0.8189 0.8433 0.6737; 0.9256 0.8296 0.9173"}}, "notes_on_the_results": {"doubts": ["The cell that is listed as tetragonal is so only on average. It has distorted with the cell's own period, and only 67% of the Hf and Zr that could have eight bonds keep them. An undistorted tetragonal phase would lie higher."]}, "run_times": ["one phase's search with PET-MAD, and its r²SCAN+rVV10 relaxations in our DFT code, 20 runs (94 atoms): 812 to 8,577 s each on 8 vCPUs (AMD EPYC, AMD EPYC 9755, Intel Xeon).", "tighter r²SCAN+rVV10 relaxations of the phases in our DFT code, 12 runs (94 atoms): 61 to 110 s each on 8 vCPUs (AMD EPYC 9755).", "r²SCAN+rVV10 single points in our DFT code, with a search for lower electronic states and Bader charges (94 atoms): 2,102 s on 8 vCPUs (AMD EPYC 9755).", "the phases, bands and saddle relaxed again in r²SCAN, in our DFT code, with steps from PET-MAD (94 atoms): 2,399 s on 8 vCPUs (AMD EPYC 9755).", "tighter r²SCAN relaxations of the phases in our DFT code (94 atoms): 247 s on 8 vCPUs (AMD EPYC 9755).", "r²SCAN single points in our DFT code, with a search for lower electronic states (94 atoms): 865 s on 8 vCPUs (AMD EPYC 9755).", "the phases, bands and saddle relaxed again in PBEsol, in our DFT code, with steps from PET-MAD (94 atoms): 2,360 s on 8 vCPUs (Intel Xeon Platinum 8488C).", "tighter PBEsol relaxations of the phases in our DFT code (94 atoms): 219 s on 8 vCPUs (AMD EPYC 9755).", "PBEsol single points in our DFT code, with a search for lower electronic states (94 atoms): 592 s on 8 vCPUs (AMD EPYC 9755).", "the phases, bands and saddle relaxed again in LDA, in our DFT code, with steps from PET-MAD (94 atoms): 1,615 s on 8 vCPUs (AMD EPYC 9755).", "tighter LDA relaxations of the phases in our DFT code (94 atoms): 218 s on 8 vCPUs (AMD EPYC 9755).", "LDA single points in our DFT code, with a search for lower electronic states (94 atoms): 450 s on 8 vCPUs (AMD EPYC 9755).", "HSE06 single points in our DFT code, with a search for lower electronic states, 2 runs (94 atoms): 15 to 79 s each on one H100.", "r²SCAN+rVV10 single points in our DFT code, with a search for lower electronic states, 2 runs (94 atoms): 273 to 288 s each on 8 vCPUs (AMD EPYC 9755)."]}